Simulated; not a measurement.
{"molecule": "AlFBr2", "what": "The cross section and rate for the ionisation of dibromofluoroaluminium by electrons, with its polarisability, in the gas", "formula": "AlBr2F", "about": "Each species is calculated as one molecule in vacuum, in its lowest form found. Molecules are chosen to fill series, and some have never been made.", "series": ["The ions of MFBr2, in the gas", "The ions of AlBr2X, in the gas", "The ions of AlFX2, in the gas", "The ions of AlF₃₋ₙBrₙ, in the gas", "The ions of AlFBrₙ, in the gas"], "method": {"structure": "The lowest form found of the neutral, a singlet, from starts that the learned potential OrbMol-v2 proposed. It was relaxed in ωB97X-D3(BJ), in PySCF.", "cross_section": "The binary-encounter-Bethe (BEB) model of Kim and Rudd (Phys. Rev. A 50, 3954), a formula with no fitted constant, on the binding and kinetic energies of Hartree–Fock orbitals from PySCF 2.15.1. Those are in def2-TZVP. The level with the largest share (94%) of the orbital that ωB97X-D3(BJ)'s ion lacks is moved to ωB97M-V's vertical ionisation energy, as is any that lies above that, and the others keep Hartree–Fock's energies, which are often too deep. The rates depend strongly on those levels, so they're rougher than the peak. It's the total over all the ions that a collision gives, but leaves out excitation followed by autoionisation. Orbitals of like energies are listed together. Atoms beyond Ne have that basis uncontracted, and SBKJC core potentials, after Huo and Kim (Chem. Phys. Lett. 319, 576). Ionisation from those cores is left out.", "on_G₀W₀'s_levels": "The same sum, on ωB97X-D3(BJ)'s orbitals in that basis, with their binding energies from PySCF's G₀W₀ (density-fitted, by analytic continuation), and with no level moved. Each estimates a band of the photoelectron spectrum, without spin–orbit coupling, though beyond about 20 eV a real band often breaks up into satellites. Levels that DFT puts deeper than 40 eV only keep DFT's energies, and are marked so. A level's make-up is Löwdin's, in the free atoms' orbitals.", "dipole_and_polarisability": "ωB97M-V without its VV10 term, in PySCF, with all electrons in x2c-TZVPPall and diffuse functions. The polarisability is the electronic part alone, from the dipole in small static fields."}, "checks_against_measurements": ["On 13 measured peak cross sections of main-group molecules (etchants, CO2 and halides of Si, Ga, Ge and Sn), BEB on Hartree–Fock's levels is off by a mean of 1.54 Å² (20.6%), and it misses the limits that were set beforehand (20% in values, 50% in their differences, and 85% of those with the right sign). Its mean signed error is -9.8%, and its largest is 3.71 Å². Its differences between related molecules are 38% off, and 10 of the 11 that are clearly not zero have the right sign. On those 13, BEB on G₀W₀'s levels is off by 22.7%, and misses the limits too. On 7 more (alcohols, oxides of nitrogen and C2H2), which are too few to judge, the two are off by 12.5% and 20.6%, or 16.1% and 19.5% with a rough value for SiMe4.", "The rates, and the cross sections away from the peak, aren't checked.", "On 240 measured photoelectron bands up to 20 eV, of 50 small closed-shell molecules with no metal (matched in order), G₀W₀ is off by a mean of 0.24 eV (1.6%) and at most 1.0 eV, which passes the limit of 3% that was set beforehand. On 58 measured first bands of closed shells, many with heavy atoms, G₀W₀ is off by a mean of 0.15 eV (1.3%) and at most 0.5 eV, which passes the limit of 3% that was set beforehand. Radicals' aren't checked.", "On 16 measured polarisabilities (of hydrides, halides, three metallocenes and OsO4), ωB97M-V is off by a mean of 0.31 Å³ (3.6%), which passes the limit of 6% that was set beforehand, as do its trends. It had no case like this one, so this counts as unchecked."], "vertical_ionisation_energy_eV": {"ωB97M-V": 11.21, "PBE0-D3(BJ)": 10.88, "r²SCAN-D4": 10.72, "B2GP-PLYP-D3(BJ)": 11.12, "CCSD(T)": 11.33}, "Hartree–Fock_orbitals_[binding_eV,kinetic_eV,electrons]": [[11.8, 18.8, 2, "moved to the ionisation energy"], [12.0, 17.6, 2], [12.4, 17.1, 4], [13.4, 20.1, 2], [15.0, 19.5, 2], [17.7, 79.1, 4], [19.1, 74.5, 2], [28.5, 13.0, 4], [42.6, 103.9, 2], [715.1, 1013.4, 2]], "BEB_cross_section_Å²": {"12 eV": 0.103, "15 eV": 1.51, "20 eV": 4.17, "30 eV": 7.59, "50 eV": 10.2, "70 eV": 10.6, "100 eV": 10.1, "200 eV": 7.84, "500 eV": 4.54, "1000 eV": 2.74}, "its_peak": {"eV": 68, "Å²": 10.6}, "BEB_rate_coefficient_for_Maxwellian_electrons_m³_per_s": {"kT = 2 eV": {"value": 1.9e-16, "with_the_methods'_highest_and_lowest_ionisation_energies": [1.9e-16, 2.2e-16]}, "kT = 3 eV": {"value": 1.9e-15, "with_the_methods'_highest_and_lowest_ionisation_energies": [1.9e-15, 2.1e-15]}, "kT = 5 eV": {"value": 1.4e-14, "with_the_methods'_highest_and_lowest_ionisation_energies": [1.4e-14, 1.5e-14]}, "kT = 10 eV": {"value": 7.5e-14, "with_the_methods'_highest_and_lowest_ionisation_energies": [7.5e-14, 7.7e-14]}}, "on_G₀W₀'s_levels": {"G₀W₀_levels_[binding_eV,kinetic_eV,electrons,make-up]": [[11.3, 19.6, 2, "98% Br 4p"], [11.6, 17.9, 2, "99% Br 4p"], [12.0, 17.9, 4, "90% Br 4p"], [12.9, 24.3, 2, "85% Br 4p"], [14.4, 27.7, 2, "65% Br 4p"], [15.7, 76.7, 4, "91% F 2p"], [17.2, 66.9, 2, "76% F 2p"], [24.7, 13.2, 4, "85% Br 4s"], [36.7, 104.6, 2, "89% F 2s"], [673.4, 1012.9, 2, "100% F 1s", "DFT's"]], "BEB_cross_section_Å²": {"12 eV": 0.131, "15 eV": 1.76, "20 eV": 4.64, "30 eV": 8.32, "50 eV": 11.0, "70 eV": 11.4, "100 eV": 10.9, "200 eV": 8.46, "500 eV": 4.89, "1000 eV": 2.95}, "its_peak": {"eV": 68, "Å²": 11.4}, "BEB_rate_coefficient_for_Maxwellian_electrons_m³_per_s": {"kT = 2 eV": 2.3e-16, "kT = 3 eV": 2.2e-15, "kT = 5 eV": 1.6e-14, "kT = 10 eV": 8.3e-14}, "agreement": "Its first level, at 11.34 eV, is within 1% of ωB97M-V's vertical ionisation energy without its spin–orbit shift. Its peak is 8% above that on Hartree–Fock's levels, and its rate at kT = 3 eV is 14% above theirs."}, "in_ωB97M-V": {"dipole_moment_D": 0.65, "mean_polarisability_Å³": 9.56}, "atoms_in_ωB97X-D3(BJ)_Å": "Al 0.000 0.000 0.000; F 0.281 0.952 -1.305; Br 1.586 -0.258 1.525; Br -1.964 -1.002 0.205", "run_times": ["ωB97X-D3(BJ) relaxations of a neutral species, with its vibrations, and its single points in four functionals and with spin–orbit coupling, and its ions at that structure, its Hartree–Fock orbitals and its dipole in small fields, in PySCF (4 atoms): 277 s on 4 vCPUs (AMD EPYC).", "ωB97X-D3(BJ) single points of a neutral and its cation, with the neutral's Hartree–Fock orbitals and G0W0 levels, in PySCF (4 atoms): 57 s on 4 vCPUs (Intel Xeon)."]}